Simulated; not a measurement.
{"formula": "C15H11Br2CuN2O", "space_group": "P-1", "property": "orbital make-up of the electronic states", "method": {"name": "r²SCAN+rVV10, with Löwdin's projections of the states", "program": "our DFT code", "known_error": "In our tests on 61 crystals, our DFT code and VASP agreed within 0.05 eV on a centre and 1 point on a share nine times in ten, but another choice of orbitals often changes a share by 10 to 60% of itself, and typically moves a centre by 0.1 eV, or by 0.3 for an early metal's d and 0.7 for a metal's p."}, "notes": ["Our DFT code projects the states on free atoms' orbitals, made orthogonal by Löwdin's method, and our own script averages over energy, so counts and shares are approximate.", "A shell's centre is the mean energy of the middle 80% of its filled states, over all its element's atoms, and its marks are the means around their 10% and 90% points. Its count includes its share of the bonds, so a formally empty shell has one too.", "Energies are from the valence-band top, and states are counted down to −12 eV. A shell may have gaps between its marks, so its centre is a mean and needn't be a level. Weight in a distant band can pull a mark far out, and the centre too.", "The shares of the highest filled and the lowest empty state are means over any states that are degenerate with them. Those within 0.3 eV can differ, since a flatter band nearby can outweigh that state.", "The rest of the states lies in shells that aren't named, such as most elements' outer s, or in no orbital, as between the atoms. Most metals' empty p shells aren't projected on, so their neighbours' counts and shares take in part of that weight.", "These states are calculated without spin–orbit coupling, which would split Br 4p.", "The remaining notes are on the crystal's structure and ground state.", "r²SCAN binds monovalent Cu in oxides too weakly against divalent Cu and the metal, by about 0.1 eV for each Cu atom in our test against measurement. So it makes Cu₂O unstable against CuO and Cu, though the real one is stable. r²SCAN binds monovalent Cu in halides too weakly against divalent Cu and the metal, by 0.3 to 0.5 eV for each Cu atom in our tests against measurement. So it makes the real CuCl, CuBr and CuI unstable, and halides with less Cu too stable.", "r²SCAN+rVV10 puts Cu's and Ag's filled d levels too high, so such a compound's gap is typically 0.6 to 1.1 eV too narrow, and can close."], "caution": "Some of these results are doubtful; see the notes after them.", "values": {"filled_shells": {"N 2p": {"electrons_per_atom": 3.2, "centre_eV": -6.32, "lower_mark_eV": -10.3, "upper_mark_eV": -2.1}, "H 1s": {"electrons_per_atom": 0.7, "centre_eV": -6.78, "lower_mark_eV": -10.3, "upper_mark_eV": -4.3}, "Cu 3d": {"electrons_per_atom": 9.7, "centre_eV": -1.28, "lower_mark_eV": -3.4, "upper_mark_eV": -0.4}, "C 2p": {"electrons_per_atom": 2.6, "centre_eV": -6.06, "lower_mark_eV": -10.1, "upper_mark_eV": -2.3}, "O 2p": {"electrons_per_atom": 4.6, "centre_eV": -5.05, "lower_mark_eV": -8.2, "upper_mark_eV": -2.3}, "Br 4p": {"electrons_per_atom": 5.3, "centre_eV": -3.31, "lower_mark_eV": -5.5, "upper_mark_eV": -1.4}}, "shares_within_0.3_eV_of_the_valence_band_top_percent": {"Cu 3d": 63, "Br 4p": 23, "N 2p": 6, "C 2p": 4, "the rest": 4}, "shares_within_0.3_eV_of_the_conduction_band_bottom_percent": {"C 2p": 54, "N 2p": 25, "Cu 3d": 8, "O 2p": 7, "Br 4p": 3, "the rest": 3}, "shares_of_the_highest_filled_state_percent": {"Cu 3d": 62, "Br 4p": 23, "N 2p": 7, "C 2p": 4, "the rest": 4}, "shares_of_the_lowest_empty_state_percent": {"C 2p": 54, "N 2p": 27, "O 2p": 7, "Cu 3d": 7, "Br 4p": 1, "the rest": 3}}, "structure": {"cell": {"a": 8.435, "b": 9.25, "c": 10.127, "alpha": 91.08, "beta": 96.65, "gamma": 114.52}, "sites": [["N", "2i", 0.1566, 0.4271, 0.0096], ["N", "2i", 0.2992, 0.6597, 0.7436], ["H", "2i", 0.012, 0.3123, 0.1609], ["H", "2i", 0.0784, 0.7726, 1.0063], ["H", "2i", 0.104, 0.2017, 0.0772], ["H", "2i", 0.1796, 0.8301, 0.3888], ["H", "2i", 0.28, 0.0877, 0.5206], ["H", "2i", 0.3265, 0.8091, 0.1976], ["H", "2i", 0.3289, 0.4366, 0.2651], ["H", "2i", 0.353, 0.1385, 0.028], ["H", "2i", 0.3699, 0.3563, 0.6564], ["H", "2i", 0.4281, 0.9505, 0.8675], ["H", "2i", 0.4699, 0.6728, 0.5416], ["Cu", "2i", 0.1035, 0.5422, 0.6097], ["C", "2i", 0.0416, 0.2841, 0.0642], ["C", "2i", 0.1312, 0.468, 0.8829], ["C", "2i", 0.2867, 0.9346, 0.3614], ["C", "2i", 0.2919, 0.6131, 0.8639], ["C", "2i", 0.321, 0.5336, 0.0738], ["C", "2i", 0.3432, 0.0798, 0.4351], ["C", "2i", 0.348, 0.2379, 0.8381], ["C", "2i", 0.369, 0.9234, 0.2525], ["C", "2i", 0.3972, 0.5277, 0.2006], ["C", "2i", 0.4082, 0.6527, 0.9889], ["C", "2i", 0.4232, 0.2316, 0.9661], ["C", "2i", 0.4345, 0.3554, 0.7551], ["C", "2i", 0.4406, 0.7968, 0.7115], ["C", "2i", 0.4815, 0.2136, 0.4007], ["C", "2i", 0.4955, 0.9429, 0.7846], ["O", "2i", 0.0025, 0.4009, 0.7981], ["Br", "2i", 0.0985, 0.3414, 0.4559], ["Br", "2i", 0.1226, 0.0768, 0.7718]], "relaxed_in": "r²SCAN+rVV10", "starting_structure": "a measured one from the Crystallography Open Database"}, "ground_state": {"method": "r²SCAN+rVV10", "program": "our DFT code", "energy_above_hull_meV_per_atom": 272, "magnetic_order": "none"}, "notes_on_the_results": {"notes": ["What a shell has below the lowest energy that is counted, as in the 2s bands of N, O and F, is left out, so its count can be short. That limit may run through a band here, so the marks and centres of N 2p, H 1s and C 2p may depend on it."]}, "run_times": {"this_property": ["Our DFT code, r²SCAN+rVV10 single point with density of states (64 atoms, 48 k-points, 336-point k-mesh for the density of states): 3.8 min on 16 vCPUs (AMD EPYC)."]}}